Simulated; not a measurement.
{"formula": "CePO4", "space_group": "P2_1/c", "property": "the elastic constants, and the bulk, shear and Young's moduli, in a hybrid", "method": {"name": "small strains in a hybrid, starting from the crystal as relaxed in PBE0", "program": "dft", "run_in": "PBE0", "as_run": ["The DFT code strained the relaxed crystal in PBE0. Its stresses aren't corrected for its coarse k-mesh, since we make no such correction for a magnetic insulator."], "in_general": "The crystal is strained slightly along each independent direction, in the hybrid that relaxed it and its own magnetic order. Each cell's atoms are relaxed on a coarse k-mesh, and r²SCAN's change of stress on a fine one corrects for that, except in a magnetic or correlated insulator, or where a strain nearly closes r²SCAN's gap. The moduli are Hill's means at 0 K. The DFT code relaxes the crystal and each strained cell's atoms, and gives the stresses. Our own scripts combine them and fit the constants."}, "notes": ["The DFT code strained the relaxed crystal in PBE0. Its stresses aren't corrected for its coarse k-mesh, since we make no such correction for a magnetic insulator."], "structure": {"cell": {"a": 6.464, "b": 7.049, "c": 8.202, "beta": 125.94}, "sites": [["Ce", "4e", 0.1875, 0.1584, 0.286], ["P", "4e", 0.3056, 0.6618, 0.1949], ["O", "4e", 0.1153, 0.6707, 0.6174], ["O", "4e", 0.1899, 0.5059, 0.2491], ["O", "4e", 0.3337, 0.6033, 0.0283], ["O", "4e", 0.4214, 0.2129, 0.1288]], "relaxed_in": "PBE0", "starting_structure": "a measured one from the Crystallography Open Database"}, "values": {"bulk_modulus_in_GPa": 115, "shear_modulus_in_GPa": 54, "Young's_modulus_in_GPa": 141}, "notes_on_the_results": {"notes": ["Elastic constants in GPa (atoms relaxed under strains of about 1%, x along a and y in the plane of a and b): C₁₁ = 251, C₁₂ = 74.1, C₁₃ = 73.6, C₂₂ = 200, C₂₃ = 73.2, C₃₃ = 171, C₄₄ = 51.2, C₅₅ = 48.8, C₆₆ = 47.8, C₁₅ = −1.7, C₂₅ = −16.1, C₃₅ = −14.8, C₄₆ = −11.3.", "A polycrystal, by Hill's mean: bulk modulus 115 GPa, shear modulus 54.3 GPa, Young's modulus 141 GPa, Poisson's ratio 0.30."]}, "run_times": {"this_calculation": ["PBE0 relaxation in a fixed cell for the elastic constants, 9 runs (24 atoms, 36 k-points, spin-polarised): from 23 min (3 steps) to 76 min (8 steps) on 16 vCPUs, summing to 9.2 h."]}}